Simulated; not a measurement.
{"formula": "ZnNiAl4O8", "space_group": "R3m", "property": "band gap", "method": {"name": "HSE06, without phonons or spin–orbit coupling", "program": "dft", "known_error": "In our tests on 44 magnetic insulators of 3d metals, HSE06 missed the measured gap, mostly an edge of absorption, by 0.7 eV on average, and was usually too wide."}, "notes": ["Whether the gap is direct is judged in the zone of the magnetic cell, which is twice as large as the crystal's primitive cell and folds its bands.", "Excitations within a partly filled d shell can absorb light far below this gap.", "The remaining notes are on the crystal's structure and ground state.", "r²SCAN+U can choose the wrong magnetic order, or give one to a crystal that really has none."], "structure": {"cell": {"a": 5.697, "c": 14.111}, "sites": [["Zn", "3a", 0, 0, 0], ["Ni", "3a", 0, 0, 0.2532], ["Al", "3a", 0, 0, 0.625], ["Al", "9b", 0.1669, 0.8331, 0.4589], ["O", "3a", 0, 0, 0.3919], ["O", "3a", 0, 0, 0.861], ["O", "9b", 0.1477, 0.8523, 0.713], ["O", "9b", 0.1845, 0.8155, 0.2033]], "relaxed_in": "r²SCAN+U (U = 2.4 eV on Ni)", "starting_structure": "a calculated one, made by putting other elements into a structure from the Materials Project or the Crystallography Open Database and relaxing it with the learned potential PET-OMat"}, "values": {"band_gap_eV": 4.27, "gap_type": "indirect", "least_direct_gap_eV": 4.32, "sizes_of_the_largest_moments_within_atomic_spheres_μB": {"Ni": 1.69}}, "ground_state": {"method": "r²SCAN+U", "program": "dft", "energy_above_hull_meV_per_atom": 31, "band_gap_eV": 3.2, "magnetic_order": "antiferromagnetic"}, "notes_on_the_results": {"notes": ["The remaining notes are on the crystal's structure and ground state.", "The crystal's structure is within 0.1 Å of space group F-43m.", "The crystal's relaxation began in space group F-43m with 14 atoms in the primitive cell, and didn't keep that symmetry."]}, "run_times": {"this_property": ["HSE06 single point with band energies (28 atoms, 24 k-points, bands at 4 k-points, spin-polarised): 88 s on 16 vCPUs (AMD EPYC)."]}}